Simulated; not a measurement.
{"formula": "La9Co2Sn3", "space_group": "P-3m1", "property": "relaxed structure and formation energy", "method": {"name": "r²SCAN", "program": "dft", "known_error": "On alloys and other crystals with few anions or none in our tests, it missed measured formation enthalpies by 0.05 eV per atom and volumes by 1.5% on average. Its competing phases and elements may have used any of our builds. Put on one zero, their energies agreed within 0.13 meV per atom in nine of ten, but about one magnetic run in fifty ended in another state."}, "notes": ["A learned potential took the relaxation's first steps, and DFT finished it. No distortion of lower symmetry was looked for, except any that an order of spins or orbitals brings, so the crystal may be unstable against one.", "The values with spin–orbit coupling rest on a further run, with no atom moved. All the others leave it out.", "The hull is built from a list of measured and predicted phases of these elements, in the same method. Most of those were relaxed by a learned potential and then loosely by DFT, which in a few left the potential's cell as it was.", "In our tests the cohesive energies of 22 transition metals missed by 0.4 eV per atom on average, and a compound carries its elements' errors in proportion.", "The states at the Fermi level are averaged over about 0.1 eV.", "A label such as La1 counts that element's sites, in the structure's order.", "The formation energy is relative to double hcp La, ferromagnetic fcc Co (lower in r²SCAN than its usual form) and grey Sn.", "Our list of phases has no other structure of this formula, so none was compared.", "r²SCAN puts the magnetic metals Cr, Fe and Co too low in energy beside many of their compounds, so one that has been made can seem unstable, most of all where that element is among its competing phases. In our tests, the formation energies of CoSb, Co₂P, Zr₂Co, HfCo₂, FeGe, FeSi and Cr₃Si lay about 0.1 to 0.2 eV per atom above measured ones, but those of Pt's alloys with Cr or Fe (CrPt₃, FePt, FePt₃ and Fe₃Pt) lay about as far below. r²SCAN puts grey tin, the reference for Sn, about 0.1 eV per atom too far below white tin, the metal (against the real difference in Mehl et al., arXiv:2010.07168). So a metal's formation energy can be about 0.1 eV too high for each Sn atom, as our fit to measured intermetallics also finds, with a wide scatter. That changes its energy above the hull only where elemental Sn is a competing phase."], "structure": {"cell": {"a": 7.382, "c": 9.051}, "sites": [["La", "3e", 0.5, 0, 0], ["La", "6i", 0.1645, 0.8355, 0.3361], ["Co", "2d", "1/3", "2/3", 0.1785], ["Sn", "1a", 0, 0, 0], ["Sn", "2d", "1/3", "2/3", 0.664]], "relaxed_in": "r²SCAN", "before_relaxation": {"source": "a calculated one from the Alexandria database", "space_group": "P-3m1", "cell": {"a": 7.388, "c": 9.058}, "sites": [["La", "3e", 0.5, 0, 0], ["La", "6i", 0.1636, 0.8364, 0.3376], ["Co", "2d", "1/3", "2/3", 0.1797], ["Sn", "1a", 0, 0, 0], ["Sn", "2d", "1/3", "2/3", 0.6646]]}}, "values": {"formation_energy_eV_per_atom": -0.489, "energy_above_hull_meV_per_atom": 28, "cohesive_energy_eV_per_atom": 4.39, "band_gap_eV": 0.0, "states_at_fermi_level_per_eV_per_atom": 0.74, "unenhanced_sommerfeld_coefficient_mJ_per_K2_per_mol_of_atoms": 1.74, "density_g_per_cm3": 6.7, "volume_Å3_per_atom": 30.51, "magnetic_order": "none", "formation_energy_with_spin_orbit_eV_per_atom": -0.488, "band_gap_with_spin_orbit_eV": 0.0, "states_at_fermi_level_with_spin_orbit_per_eV_per_atom": 0.74, "dimensions_of_bonding": 3, "is_polar": false, "nearest_neighbours_Å": {"La–Co": 2.59, "La–Sn": 3.67}, "neighbours": {"La1": "2 Co at 2.67 Å (180° apart), 8 La (4 at 3.69 and 4 at 3.72 Å) and 4 Sn (2 at 3.69 and 2 at 3.71 Å)", "La2": "1 Co at 2.59 Å, 8 La (4 at 3.64, 2 at 3.72 and 2 at 3.74 Å) and 4 Sn (1 at 3.67, 2 at 3.69 and 1 at 3.70 Å)", "Co": "6 La (3 at 2.59 and 3 at 2.67 Å) [octahedron]", "Sn1": "12 La (6 at 3.69 and 6 at 3.70 Å) [cuboctahedron]", "Sn2": "12 La (3 at 3.67, 6 at 3.69 and 3 at 3.71 Å) [cuboctahedron]"}, "lowest_mixture_of_other_formulas": [{"formula": "La5CoSn2", "space_group": "Pbam", "share_of_atoms": 0.857, "formation_energy_eV_per_atom": -0.594, "structure_is_from": "Alexandria"}, {"formula": "La4Co", "space_group": "I4_1/amd", "share_of_atoms": 0.119, "formation_energy_eV_per_atom": -0.05, "structure_is_from": "Alexandria"}, {"formula": "LaCo", "space_group": "P6_3/mmc", "share_of_atoms": 0.024, "formation_energy_eV_per_atom": -0.07, "structure_is_from": "our own calculations"}], "energy_above_that_mixture_meV_per_atom": 28}, "notes_on_the_results": {"notes": ["The relaxed crystal is itself among the listed phases, one from Alexandria.", "No lower state came from starting with parallel or opposed spins."]}, "run_times": {"relaxation_and_ground_state": ["The learned potential PET-OMat, first guess at the structure, which DFT may not use (14 atoms): 11 s on 4 vCPUs (AMD EPYC).", "r²SCAN single point, 10 runs: from 23 s (14 atoms, 18 k-points, spin-polarised) to 4.6 min (14 atoms, 100 k-points, spin-polarised, light settings) on 4 vCPUs (Intel Xeon), summing to 15 min.", "r²SCAN single point, 2 runs (14 atoms, 100 k-points, spin-polarised, light settings): 10 to 34 s each on 16 vCPUs (AMD EPYC).", "r²SCAN relaxation (14 atoms, 100 k-points, 5 steps): 47 s on 4 vCPUs (Intel Xeon 6975P-C).", "r²SCAN single point with band energies (14 atoms, 135 k-points, bands at 74 k-points): 51 s on 4 vCPUs (AMD EPYC 9R45).", "r²SCAN single point with density of states (14 atoms, 4×4×4 k-mesh, 8×8×8 k-mesh for the density of states): 56 s on 4 vCPUs (Intel Xeon 6975P-C).", "r²SCAN+SOC single point with density of states (14 atoms, 4×4×4 k-mesh, 8×8×8 k-mesh for the density of states): 56 s on 16 vCPUs (AMD EPYC).", "Together these used 98 vCPU-minutes."]}}